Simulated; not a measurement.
{"formula": "Ge", "space_group": "Fd-3m", "property": "point defect", "of": {"defect": "Ba on Ge's site"}, "method": {"name": "r²SCAN supercell at one k-point, searched from several starting structures in PBEsol, corrected for its size, and set against HSE06's band edges, with the energies from a larger supercell of 256 atoms", "program": "VASP 6.6.1, with our DFT code for the band edges and the permittivity, and pydefect 0.10.1 for the correction", "known_error": "This sort of defect wasn't checked systematically, but donors' levels deeper than 0.1 eV were 0.4 eV from measured ones on average, and anion vacancies' 0.6 eV; formation energies were 0.5 eV off for Schottky and Frenkel pairs, nearly all in halides, and a like calculation of neutral oxygen vacancies was 0.8 eV off; those tests had no larger supercell. This method failed a later check on impurities in Ge, which was that check's only host with a gap under 1 eV. It missed 7 of 21 measured levels, and we allowed at most a fifth. With each missed one put at a band edge, it was off by 24% of the gap on average, and a guess of mid-gap by 23%. That leaves out 9 more, which it hadn't settled or hadn't been run for. None of our checks against measurement used the larger supercell that is used here, or its k-point."}, "notes": ["Charges from 0 to −2 were calculated, in a supercell of 54 atoms whose images lie 12.0 Å apart. There, at one mean-value k-point, away from Γ, VASP relaxed nine defect structures with PBEsol, and then, with r²SCAN, the best at each charge that the defect held. A relaxation stops, often at its first step in the second functional, once it is predicted to gain under 4 meV more in the first or 8 meV in the second, and that gain is counted. One that runs out of steps may have up to 50 meV left. The size correction (after Kumagai and Oba) uses a static permittivity of 17.5. Across a direct gap of only 0.37 eV that permittivity may be too large, and so the correction too small."], "caution": "Some of these results are doubtful; see the notes after them.", "values": {"host_band_gap_eV": 0.77, "stable_charges": [0, -1, -2], "further_charges_may_be_stable": true, "transition_levels": [{"charges": "0/-1", "above_valence_band_eV": 0.25, "below_conduction_band_eV": 0.51}, {"charges": "-1/-2", "above_valence_band_eV": 0.39, "below_conduction_band_eV": 0.37}], "formation_energy_with_fermi_level_at_valence_band_top_eV": {"0": 4.24, "-1": 4.49, "-2": 4.88}, "formation_energy_with_fermi_level_in_mid_gap_eV": 4.11, "growth_for_these_energies": {"favours_the_defect": "most", "chemical_potentials_from_elements_at_0_K_eV": {"Ba": -1.89, "Ge": 0.0}, "in_equilibrium_with": ["elemental Ge", "solid BaGe₂ from the Materials Project"]}, "unpaired_electrons": {"0": null, "-1": 1, "-2": 0}}, "structure": {"origin_choice": 2, "cell": {"a": 5.673}, "sites": [["Ge", "8a", 0.125, 0.125, 0.125]], "relaxed_in": "r²SCAN", "starting_structure": "a measured one from the Crystallography Open Database"}, "ground_state": {"method": "r²SCAN", "program": "our DFT code", "energy_above_hull_meV_per_atom": 0, "magnetic_order": "none"}, "notes_on_the_results": {"notes": ["Aligned by the mean electrostatic potential, HSE06's valence-band top lies 0.12 eV below r²SCAN's, and its conduction-band bottom 0.24 eV above r²SCAN's, whose gap is 0.41 eV with the supercell's settings. Unless it is said below, a deep level stays put while those edges move, so its depth changes by that edge's shift.", "With r²SCAN, VASP also relaxed the states that come within 1 eV of being stable in a larger supercell, of 256 atoms whose images lie 19.7 Å apart, and corrected them likewise. That changed their energies by +0.82 eV at 0, +0.37 eV at −1 and +0.08 eV at −2. That cell is body-centred cubic, and its one k-point, the zone's corner P, at (¼, ¼, ¼), keeps the whole symmetry of a tetrahedral site. The first cell's k-point doesn't, and so it splits degenerate levels, and can lower a defect's energy and distort it falsely. So a distortion that is described here may be partly or wholly false. The results include those changes, while the structures and the energy of any state that wasn't run there are the first cell's. Counting from the valence-band top, the first cell alone gave (0/−2) at 0.69 eV. A still larger cell might move (0/−1), (−1/−2) and the formation energy by up to as much again, either way.", "The structure changes from the first supercell to the larger, by about 0.4 Å at a charge of 0. So the energy at such a charge is that of the new form, while any structure that is described for it is the first cell's, which a larger crystal may not have.", "Only one spin was run at each charge in the larger supercell. At a charge of 0, a state with more unpaired electrons may lie as low there or lower, and would then move any level beside that charge.", "At a charge of −2, it has 10 Ge at 3.11 to 3.60 Å, where Ge had 4 Ge at 2.46 Å, and lies 1.4 Å off the site, and 2 Ge atoms have moved 1.4 Å away from the defect's site. At a charge of −1, with one unpaired electron and 51% of the atoms' spin on four Ge, it has 10 Ge at 3.11 to 3.56 Å, where Ge had 4 Ge at 2.46 Å, and lies 1.3 Å off the site, and 2 Ge atoms have moved 1.2 Å away from the defect's site. At a charge of 0, it has 9 Ge at 2.88 to 3.49 Å, where Ge had 4 Ge at 2.46 Å, and lies 1.4 Å off the site, and one Ge atom has moved 1.3 Å away from the defect's site.", "These energies put the crystal 1 meV per atom above its competing phases of other formulas, which is within the functional's error, so it is taken as level with them, which narrows the chemical potentials' range or fixes them.", "No figures are given for its capture of a hole at a charge of −2, since the atoms' relaxation between the two charges was calculated only in the first supercell, whose k-point can distort them falsely.", "No run was made at a positive charge, since the search stops where PBEsol shows no level of the defect's own for more holes, so such a state isn't ruled out.", "The supercell's shape and volume were held, and the strain around this Ba reaches its images, so the formation energies may be too high or too low.", "The charge −1 is stable by only 0.07 eV, which is within this method's error, so it may not be stable at all. Each charge's spin was chosen at a k-point that splits degenerate levels, and in PBEsol unless another came close there, so a higher one may be the true one. At a charge of 0 the larger supercell changed the energy by far more than is usual, which may come from the first cell's k-point or from a change of structure, so the energies and levels there are less sure. Only the nearest neighbours are listed, so longer bonds may be left out.", "The remaining notes are on the crystal's structure and ground state.", "In r²SCAN, a gap as narrow as this crystal's is often half the real one, or less."]}, "run_times": {"this_property": ["Our DFT code, r²SCAN single point (2 atoms, 6×6×6 k-mesh): 4 s on 4 vCPUs (Intel Xeon).", "Our DFT code, HSE06 single point with band energies (2 atoms, 7×7×7 k-mesh, bands at 3 k-points): 10 s on 16 vCPUs (AMD EPYC).", "Our DFT code, r²SCAN single point with band energies (2 atoms, 7×7×7 k-mesh, bands at 4 k-points): 5 s on 4 vCPUs (Intel Xeon).", "Our DFT code, r²SCAN DFPT Γ-point phonons, permittivity and Born charges with their ground state (2 atoms, 9×9×9 k-mesh, further k-points of its own for the field's response): 20 s on 4 vCPUs (Intel Xeon).", "pydefect, finite-size charge corrections, 12 runs: 1 to 4 s each on 4 vCPUs, summing to 29 s.", "Its runs, timed or not, include those on the perfect crystal, and any on an element, but not those behind its hull of competing phases."]}}